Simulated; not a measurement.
{"formula": "Na3U2HfN6", "space_group": "C2/m", "property": "magnetic ground state among collinear orders", "method": {"name": "r²SCAN", "program": "dft", "known_error": "On compounds of Ce, Yb and the actinides in our tests, it told rightly whether a magnet has a net moment or is an antiferromagnet in 29 of 41, and gave moments to 30 of 43 that have no magnetic order. Its competing phases and elements may have used any of our builds. Put on one zero, their energies agreed within 0.13 meV per atom in nine of ten, but about one magnetic run in fifty ended in another state."}, "notes": ["The moments are spins alone, and a site's is that within a sphere whose radius is about 0.4 of its atom's shortest bond.", "A label such as N1 counts that element's sites, in the structure's order.", "The values with spin–orbit coupling rest on a further run, with no atom moved and the spins started along c. All the others leave it out.", "A partly filled 5f shell has several states in r²SCAN, and a calculation can end in one that is up to 0.1 eV per atom above the lowest, with another gap and another ranking of the magnetic orders. In our tests, r²SCAN's volumes for metals with moments on uranium ran from 4% too small to 7% too large. In our tests against measurement, r²SCAN bound U₂N₃ too strongly, by 0.12 to 0.15 eV per atom, though it had UN's formation energy right.", "The moments on uranium are the spins alone, without the orbital moment, which opposes the spin and is usually as large or larger. The real moments on uranium, and their order, may be quite different, and in many such metals they vanish.", "The ground state's two gaps alone don't show whether spin–orbit coupling has inverted the bands.", "r²SCAN can give a metal moments that are too large, or that the real one lacks, and can choose the wrong order."], "caution": "Some of these results are doubtful; see the notes after them.", "values": {"magnetic_order": "antiferromagnetic", "kind_of_order_is_decided_in_this_method": false, "net_moment_μB_per_formula_unit": 0.0, "site_moments_μB": {"U": [0.45, -0.45], "N1": [0.03, -0.03], "N2": [0.03, -0.03]}, "with_spin_orbit": {"sizes_of_spin_moments_μB": {"U": 0.38}}, "without_it_on_the_same_k_points": {"sizes_of_spin_moments_μB": {"U": 0.45}}, "list_of_orders": [{"order": "the ground state's order (spins opposed in none of the U–U pairs at 3.40 Å, all at 5.97 Å and none at 6.80 Å)", "energy_meV_per_magnetic_atom": -0.4}, {"order": "parallel spins", "energy_meV_per_magnetic_atom": 0}, {"order": "spins opposed in 1/3 of the U–U pairs at 3.40 Å, 3/4 at 5.97 Å and 2/3 at 6.80 Å", "energy_meV_per_magnetic_atom": 13.3}, {"order": "spins opposed in 1/3 of the U–U pairs at 3.40 Å, 3/4 at 5.97 Å and all at 6.80 Å", "energy_meV_per_magnetic_atom": 14.0}, {"order": "spins opposed in all of the U–U pairs at 3.40 Å, half at 5.97 Å and all at 6.80 Å", "energy_meV_per_magnetic_atom": 56}]}, "structure": {"cell": {"a": 5.885, "b": 10.196, "c": 5.972, "beta": 109.14}, "sites": [["Na", "2a", 0, 0, 0], ["Na", "4g", 0, 0.3366, 0], ["U", "4h", 0, 0.1667, 0.5], ["Hf", "2d", 0, 0.5, 0.5], ["N", "4i", 0.2281, 0, 0.6874], ["N", "8j", 0.2295, 0.3328, 0.6868]], "relaxed_in": "r²SCAN", "starting_structure": "a calculated one from the Alexandria database"}, "ground_state": {"method": "r²SCAN", "program": "dft", "energy_above_hull_meV_per_atom": 0}, "notes_on_the_results": {"notes": ["By their coarse meshes of k-points, the list's energies can be several meV off.", "The magnetic order is undecided, since the lowest states are too close to rank with confidence. One of them has a net moment of 1.0 μB per formula unit, and the values are for another. Spins are parallel out to 5.89 Å, and opposed in all of the U–U pairs at 5.97 Å and in none at 6.80 Å. The spins form alternating (001) layers, 5.6 Å apart.", "This is the lowest state found from 14 collinear starts. The list's distances and energies, per U, are from rougher runs with fewer k-points, on the structure relaxed from parallel spins. With the full k-points, and relaxed only where that promised a gain, this state lies 0.5 meV per U below parallel spins. Relaxing this order promised next to no gain, so its structure is the one to which the parallel start relaxed. The list leaves out further states, from +14.6 up.", "The ground state's Fermi level lies about 0.3 eV above a gap of about 1.0 eV, with 2 electrons between them for every 24 atoms. DFT can miss strong correlation in the 5f bands of uranium, so the real states at the Fermi level may be quite different."]}}